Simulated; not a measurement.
{"formula": "Rh5Pt7", "space_group": "C2/m", "property": "magnetic moments under pressure", "method": {"name": "r²SCAN, from cells of slightly less and more volume with the shape and atoms relaxed, at 0 K", "program": "dft", "known_error": "In our tests of r²SCAN on three strongly magnetic metals, the net moment's fall with pressure was within 12% of the measured one in two of them, but three times too small in YFe₂, and in 29 crystals whose d ln m/d ln V was 1 or more, another meta-GGA found no magnetic order in half, and typically differed by a factor of two in the rest."}, "notes": ["The values leave out spin–orbit coupling.", "The remaining notes are on the crystal's structure and ground state.", "The magnetic orders were compared without spin–orbit coupling, which is strong on Rh, and can change which is lowest.", "r²SCAN can give a metal moments that are too large, or that the real one lacks, and can choose the wrong order."], "structure": {"cell": {"a": 11.68, "b": 3.892, "c": 8.687, "beta": 116.53}, "sites": [["Rh", "2a", 0, 0, 0], ["Rh", "4i", 0.0821, 0, 0.7478], ["Rh", "4i", 0.1677, 0, 0.4999], ["Pt", "2d", 0, 0.5, 0.5], ["Pt", "4i", 0.2515, 0, 0.2522], ["Pt", "4i", 0.3351, 0, 0.0004], ["Pt", "4i", 0.4173, 0, 0.7473]], "relaxed_in": "r²SCAN", "starting_structure": "a guess, made by putting other elements into another crystal's structure, and relaxing or resizing it with learned potentials"}, "values": {"log_moment_slope_with_log_volume": 7.79, "hydrostatic_bulk_modulus_GPa": 244}, "ground_state": {"method": "r²SCAN", "program": "dft", "energy_above_hull_meV_per_atom": 3, "magnetic_order": "ferromagnetic"}, "notes_on_the_results": {"notes": ["With 2% less and more volume (steps of 0.02 in ln V), and the shape and atoms relaxed, in the same magnetic order, the pressure changes by +5.20 and −4.58 GPa, which is a bulk modulus of 244 GPa. Each 1% of volume changes a by 0.34%, b by 0.36% and c by 0.31%, and the angles too.", "The integral of the spin density's size, which is 0.55 μB per atom, changes by −15.66% when squeezed and by +15.49% when stretched, so d ln m/d ln V is 7.79. The net moment changes by −0.940 and +0.928 μB per formula unit."]}, "run_times": {"this_property": ["r²SCAN relaxation in a fixed cell, 7 runs (12 atoms, 525 k-points, spin-polarised): from 41 s (2 steps) to 2.0 min (3 steps) on 16 vCPUs (Intel Xeon), summing to 9.4 min."]}}